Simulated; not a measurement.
{"case": "Mg in place of Ga at the interface of HfN(111) on GaN(0001)", "method": "The results below are calculated by density functional theory, and not measured. Each follows the name of its functional. The learned potential PET-MAD relaxed 59 starting structures. From its lowest and displacements of the best, r²SCAN in our DFT code (PAW, 500 eV, Gaussian smearing of 0.1 eV) relaxed 13 to 0.02 eV/Å on a shifted 4×4 k-mesh, and gave the listed sites' values on 8×8. The slab has a dipole correction. Its two ends are held, at the distance that PET-MAD's relaxation or else the clean cell gave, unless r²SCAN's stress across it was over 0.3 GPa and so reset that. HSE06, also in our DFT code, ran on the whole cell at r²SCAN's structures. Its value is its difference from r²SCAN on 5×5, added to r²SCAN's. Taking that on 4×4 instead moves the energies and shifts that are given by up to 0.04 eV. For 3 of HSE06's sites our DFT code warned that a state with a gap or unpaired electrons might lie lower, which wasn't pursued. Band edges are the bulk crystal's in the same functional, placed in the cell by the potential at its atoms. For the lower density, only each region's lowest site, and any undistorted rival of a distorted one, were relaxed again by r²SCAN in a wider cell, with spin where they had it and values on 3×3. The meshes leave a change of under about 0.03 eV between the densities unresolved. A site has spin only where a moment is given. Nothing has spin–orbit coupling.", "check_against_measurements": "Too few measurements were found to check this method on compounds: r²SCAN missed 5 measured shifts of the barrier, all but one by hydrogen at an unknown density, by 0.06 eV (root mean square), against 0.14 eV for guessing no change. At contacts on Si and Ge the same method failed its checks of both segregation energies and shifts. No measurement tested a segregation or partition energy at a contact on a compound, which site is lowest, the barriers themselves, or any value in HSE06 or at the lower density.", "numerical_checks": "In 24 cases at contacts, r²SCAN single points in VASP came within 0.08 eV of our DFT code's for one segregation energy each and any shift, and a finer k-mesh moved those by up to 0.04 eV. A longer search found no lower site for that energy but for a form of Se in Si that only a dense sheet can take. A slab thinner by a fifth moved four dopants' energies at one contact by up to 0.07 eV from the semiconductor's interior and 0.13 eV from the metal's.", "limits": "This is one ordered interface at 0 K, with one dopant atom in each cell. It has no steps, dislocations, vacancies, clusters or second phases, which can dominate a real sample, and nothing tests whether so much of the dopant would dissolve.", "interface": "Calculated figures here are r²SCAN's, unless another method is named. HfN (rock salt, space group Fm-3m, with a = 4.53 Å before straining) is laid with its (111) face on GaN(0001), and its [−1 0 1] direction along the semiconductor's [1 1 −2 0]. The semiconductor has r²SCAN's own lattice, and the contact is strained to fit it, by −0.5% both along that direction and across it. That leaves it under a mean compression of 1.7 GPa, which a relaxed film lacks. That stress raises a dopant's energy inside the contact by about 0.05 eV for each 5 Å³ that it adds, and does the opposite for one that shrinks the crystal. This orientation was picked because it fits a small cell, and needn't be the one in which a real film grows. The GaN ends in a plane of 4 Ga. The next plane has 4 N, and the one over it 4 Hf. The bonds from the semiconductor to the contact, up to 1.2 times the sum of the covalent radii, are 4 Ga–N of 1.93 Å. The slab has 24 Å of the semiconductor under 16 Å of the contact. The contact's far face is held on the strained crystal's sites, and is bare. Hydrogen closes 3 of the 4 bonds of the semiconductor's far face, and lone pairs fill the rest. A thick or doped crystal would screen the semiconductor's polarisation, but this slab doesn't, so an electron's energy falls by 0.031 eV for each Å of depth. The learned potential PET-MAD searched over where the contact begins and how the two lie, and r²SCAN relaxed 3 of its lowest structures. The lowest of those was taken, with chemical potentials in the middle of their range. Short anneals with that potential then found no lower arrangement of the same atoms. The search may have missed a lower structure, and kept only abrupt ones, so any mixing or further reaction of the two crystals is left out. The structure wasn't compared with a measured one.", "definitions": "The segregation energy is that of the cell with Mg on the lowest site found at the interface, less that with it on the lowest found in one side's interior, both in place of Ga. It is negative where the dopant prefers the interface, which reaches from about 3.8 Å under the boundary to 4.0 Å over it. The boundary is the height at which GaN, below, meets HfN. The energies in sites count from that lowest site at the interface. Every cell is neutral and has one dopant, so in an interior too the dopants form a sheet. Its carriers can pass to the other side, 1 to 2 nm away, so that reference isn't a bulk crystal's at a set Fermi level. The shift is the doped cell's barrier for electrons less the clean cell's, from the electrostatic potential at the deep atoms of each side, so that it includes any band bending in the first 1 to 2 nm. The barrier for holes changes by as much the other way. A barrier lies between the Fermi level and a band edge of bulk GaN, and is negative where the Fermi level is in that band. Mg was also tried in place of Hf, with DFT only where the potential put that near the lowest. Sites that replace different atoms are compared at the chemical potentials that the crystals GaN and HfN set. It wasn't tried in place of N or as an interstitial, where it may lie lower.", "warnings": ["Inside GaN the dopant trades some charge with HfN, which lowers that reference by an amount that depends on its depth and density.", "Some of these results are doubtful; see the notes after them."], "dopant_density_in_1e14_per_cm2": 2.85, "segregation_energy_eV": {"from the interior of GaN": {"r2SCAN": -1.29, "HSE06": -1.6}}, "electron_barrier_shift_eV": {"r2SCAN": 1.14, "HSE06": 1.28}, "lowest_site_at_the_interface": {"relaxed_in": "r2SCAN", "place": "the first atomic layer of GaN", "sort": "in place of Ga", "height_over_the_boundary_A": -1.0, "neighbours": "4 N at 1.99 to 2.09 Å", "replaces_atom": 65}, "barriers_eV": {"r2SCAN": {"clean": {"for electrons": 0.44, "for holes": 1.91}, "doped": {"for electrons": 1.58, "for holes": 0.77}}, "HSE06": {"clean": {"for electrons": 0.72, "for holes": 2.48}, "doped": {"for electrons": 2.0, "for holes": 1.2}}}, "at_a_lower_density_in_r2SCAN": {"dopant_density_in_1e14_per_cm2": 0.71, "segregation_energy_eV": {"from the interior of GaN": -0.49}, "electron_barrier_shift_eV": 0.22, "neighbours_at_the_interface": "4 N at 2.03 to 2.05 Å"}, "sites": [{"relaxed_in": "r2SCAN", "place": "the interior of GaN", "sort": "in place of Ga", "height_over_the_boundary_A": -13.9, "neighbours": "4 N at 2.02 to 2.04 Å", "replaces_atom": 36, "counts_as_the_interface": false, "energy_eV": {"r2SCAN": 1.29, "HSE06": 1.6}, "raises_the_upper_ends_levels_against_the_lowers_by_eV": {"r2SCAN": -2.44}}, {"relaxed_in": "r2SCAN", "place": "the fifth atomic layer of GaN", "sort": "in place of Ga", "height_over_the_boundary_A": -6.1, "neighbours": "4 N at 2.00 to 2.08 Å", "replaces_atom": 62, "counts_as_the_interface": false, "energy_eV": {"r2SCAN": 0.91}, "raises_the_upper_ends_levels_against_the_lowers_by_eV": {"r2SCAN": -2.16}}, {"relaxed_in": "r2SCAN", "place": "the third atomic layer of GaN", "sort": "in place of Ga", "height_over_the_boundary_A": -3.6, "neighbours": "4 N at 1.99 to 2.09 Å", "replaces_atom": 60, "counts_as_the_interface": true, "energy_eV": {"r2SCAN": 0.59, "HSE06": 0.61}, "electron_barrier_shift_eV": {"r2SCAN": 2.0, "HSE06": 2.53}}, {"relaxed_in": "r2SCAN", "place": "the first atomic layer of GaN", "sort": "in place of Ga", "height_over_the_boundary_A": -1.0, "neighbours": "4 N at 1.99 to 2.09 Å", "replaces_atom": 65, "counts_as_the_interface": true, "energy_eV": {"r2SCAN": 0.0, "HSE06": 0.0}, "electron_barrier_shift_eV": {"r2SCAN": 1.14, "HSE06": 1.28}}, {"relaxed_in": "r2SCAN", "place": "the second atomic layer of HfN", "sort": "in place of Hf", "height_over_the_boundary_A": 1.9, "neighbours": "6 N at 2.09 to 2.43 Å", "replaces_atom": 85, "counts_as_the_interface": true, "energy_eV": {"r2SCAN": -0.89, "HSE06": -0.85}, "electron_barrier_shift_eV": {"r2SCAN": 0.31, "HSE06": 0.42}}], "change_in_an_electrons_potential_energy": {"about": "In r²SCAN, with the dopant on that lowest site: the median over the other atoms in slices of 4 Å, against the deep atoms of GaN.", "height_over_the_boundary_A": [-25, -22, -18, -14, -10, -6, -2, 2, 6, 10, 14, 17], "eV": [-0.02, -0.01, 0.0, 0.01, 0.03, 0.04, 0.11, -0.97, -1.15, -1.14, -1.14, -1.14]}, "structures": {"about": "Cartesian positions in Å, both relaxed in r²SCAN. The doped one has the lowest site at the interface, and began from PET-MAD's relaxed structure. Atoms count from 1.", "cell": [[6.3657, 0.0, 0.0], [-3.1829, 5.5129, 0.0], [0.0, 0.0, 55.61]], "boundary_z": 32.42, "held_atoms": [1, 2, 9, 10, 17, 18, 25, 26, 33, 34, 35, 110, 111, 118, 119, 126, 127, 134, 135], "clean": ["Ga 3.108 5.467 8.100", "N 1.583 4.586 7.464", "Ga 3.172 5.505 13.302", "N 3.180 5.509 10.058", "Ga 1.582 4.587 10.696", "N 1.582 4.587 12.649", "N 3.173 5.506 15.248", "Ga 1.582 4.588 15.897", "Ga 4.766 2.748 8.144", "N 3.172 1.829 7.519", "Ga 4.765 2.750 13.305", "N 4.765 2.749 10.062", "Ga 3.165 1.825 10.714", "N 3.174 1.831 12.657", "N 4.765 2.750 15.250", "Ga 3.173 1.831 15.896", "Ga 0.058 5.467 8.100", "N -1.600 4.588 7.519", "Ga -0.007 5.505 13.302", "N -0.015 5.509 10.058", "Ga -1.600 4.597 10.714", "N -1.601 4.586 12.657", "N -0.009 5.506 15.248", "Ga -1.601 4.588 15.896", "Ga 1.583 2.825 8.100", "N -0.007 1.829 7.519", "Ga 1.582 2.752 13.302", "N 1.583 2.742 10.058", "Ga 0.000 1.825 10.714", "N -0.010 1.831 12.657", "N 1.582 2.750 15.248", "Ga -0.009 1.831 15.896", "H 3.190 1.838 6.500", "H -1.600 4.568 6.500", "H -0.024 1.838 6.500", "Ga 3.173 5.507 18.490", "N 1.582 4.588 17.842", "Ga 3.172 5.508 23.676", "N 3.173 5.508 20.436", "Ga 1.581 4.589 21.083", "N 1.581 4.589 23.029", "Ga 4.764 2.751 18.489", "N 3.173 1.832 17.842", "Ga 4.764 2.752 23.676", "N 4.764 2.751 20.435", "Ga 3.173 1.832 21.083", "N 3.172 1.833 23.029", "Ga -0.010 5.507 18.490", "N -1.601 4.588 17.842", "Ga -0.011 5.508 23.676", "N -0.010 5.508 20.436", "Ga -1.602 4.589 21.083", "N -1.602 4.589 23.029", "Ga 1.582 2.751 18.490", "N -0.010 1.832 17.842", "Ga 1.581 2.752 23.676", "N 1.581 2.751 20.436", "Ga -0.010 1.832 21.083", "N -0.011 1.833 23.029", "Ga 3.171 5.510 28.863", "N 3.172 5.509 25.622", "Ga 1.580 4.590 26.270", "N 1.580 4.591 28.215", "N 3.171 5.510 30.808", "Ga 1.579 4.591 31.453", "Ga 4.763 2.753 28.863", "N 4.763 2.752 25.622", "Ga 3.172 1.834 26.270", "N 3.171 1.834 28.215", "N 4.762 2.754 30.808", "Ga 3.171 1.835 31.453", "Ga -0.012 5.510 28.863", "N -0.011 5.509 25.622", "Ga -1.602 4.590 26.270", "N -1.603 4.591 28.215", "N -0.012 5.510 30.808", "Ga -1.604 4.591 31.453", "Ga 1.580 2.753 28.863", "N 1.580 2.752 25.622", "Ga -0.011 1.834 26.270", "N -0.012 1.834 28.215", "N 1.579 2.754 30.808", "Ga -0.012 1.835 31.453", "N 1.575 4.594 33.386", "Hf 1.569 0.922 34.443", "N 3.166 0.000 35.801", "Hf -0.018 1.839 37.149", "N 1.575 0.919 38.447", "N 3.166 1.838 33.386", "Hf -0.022 3.679 34.444", "N 1.575 2.757 35.801", "Hf -1.609 4.595 37.149", "N -0.016 3.675 38.447", "N -1.608 4.594 33.386", "Hf 4.752 0.922 34.443", "N 6.349 0.000 35.801", "Hf 3.165 1.839 37.149", "N 4.758 0.919 38.447", "N -0.016 1.838 33.386", "Hf 3.160 3.679 34.444", "N 4.758 2.757 35.801", "Hf 1.574 4.595 37.149", "N 3.166 3.676 38.447", "Hf 4.758 2.757 39.747", "N -0.017 1.838 41.056", "Hf 3.167 3.675 42.375", "N 4.759 2.757 43.712", "Hf 1.580 4.592 45.010", "N 3.164 3.678 46.249", "Hf 3.164 0.003 47.798", "N 1.572 4.597 49.110", "Hf 6.349 0.000 39.747", "N -1.608 4.595 41.056", "Hf 4.759 0.919 42.376", "N 6.350 0.000 43.712", "Hf 3.172 1.835 45.010", "N 4.755 0.921 46.249", "Hf 1.572 2.759 47.798", "N 3.163 1.841 49.110", "Hf 1.575 2.757 39.747", "N 3.166 1.838 41.056", "Hf -0.016 3.675 42.376", "N 1.576 2.757 43.712", "Hf -1.603 4.592 45.010", "N -0.019 3.678 46.249", "Hf 6.347 0.003 47.798", "N -1.611 4.597 49.110", "Hf 3.166 0.000 39.747", "N 1.575 4.595 41.056", "Hf 1.576 0.919 42.376", "N 3.167 0.000 43.712", "Hf -0.011 1.835 45.010", "N 1.572 0.921 46.249", "Hf 4.755 2.759 47.798", "N -0.019 1.841 49.110"], "doped": ["Ga 3.108 5.467 8.041", "N 1.583 4.586 7.405", "Ga 3.170 5.499 13.245", "N 3.180 5.506 9.999", "Ga 1.582 4.583 10.638", "N 1.581 4.581 12.592", "N 3.171 5.498 15.192", "Ga 1.580 4.579 15.841", "Ga 4.766 2.748 8.085", "N 3.172 1.829 7.460", "Ga 4.764 2.743 13.248", "N 4.765 2.746 10.003", "Ga 3.164 1.822 10.656", "N 3.173 1.825 12.600", "N 4.763 2.742 15.194", "Ga 3.171 1.823 15.840", "Ga 0.058 5.467 8.041", "N -1.600 4.588 7.460", "Ga -0.009 5.499 13.245", "N -0.016 5.506 9.999", "Ga -1.601 4.593 10.656", "N -1.602 4.580 12.600", "N -0.011 5.498 15.192", "Ga -1.603 4.579 15.840", "Ga 1.583 2.825 8.041", "N -0.007 1.829 7.460", "Ga 1.581 2.746 13.245", "N 1.582 2.739 9.999", "Ga -0.001 1.822 10.656", "N -0.011 1.825 12.600", "N 1.580 2.742 15.192", "Ga -0.011 1.823 15.840", "H 3.190 1.838 6.441", "H -1.600 4.568 6.441", "H -0.024 1.838 6.441", "Ga 3.170 5.497 18.435", "N 1.579 4.578 17.787", "Ga 3.168 5.495 23.625", "N 3.169 5.496 20.381", "Ga 1.578 4.577 21.030", "N 1.577 4.577 22.976", "Ga 4.762 2.740 18.435", "N 3.170 1.822 17.787", "Ga 4.760 2.739 23.622", "N 4.761 2.740 20.382", "Ga 3.169 1.820 21.030", "N 3.168 1.820 22.976", "Ga -0.013 5.497 18.435", "N -1.604 4.578 17.787", "Ga -0.014 5.495 23.625", "N -0.013 5.496 20.381", "Ga -1.605 4.577 21.030", "N -1.606 4.577 22.976", "Ga 1.579 2.740 18.435", "N -0.012 1.822 17.787", "Ga 1.577 2.740 23.625", "N 1.578 2.740 20.381", "Ga -0.013 1.820 21.030", "N -0.014 1.820 22.976", "Ga 3.171 5.500 28.821", "N 3.166 5.496 25.572", "Ga 1.576 4.577 26.227", "N 1.575 4.578 28.176", "N 3.207 5.523 30.753", "Mg 1.574 4.580 31.387", "Ga 4.758 2.741 28.797", "N 4.759 2.740 25.567", "Ga 3.168 1.821 26.216", "N 3.169 1.824 28.161", "N 4.757 2.743 30.780", "Ga 3.145 1.812 31.332", "Ga -0.021 5.500 28.821", "N -0.015 5.496 25.572", "Ga -1.607 4.577 26.216", "N -1.608 4.575 28.161", "N -0.059 5.523 30.753", "Ga -1.609 4.604 31.331", "Ga 1.575 2.735 28.821", "N 1.576 2.741 25.572", "Ga -0.016 1.821 26.216", "N -0.019 1.824 28.161", "N 1.574 2.695 30.753", "Ga 0.003 1.812 31.330", "N 1.573 4.587 33.472", "Hf 1.571 0.912 34.373", "N 3.159 -0.002 35.815", "Hf -0.020 1.834 37.157", "N 1.572 0.915 38.430", "N 3.164 1.830 33.388", "Hf -0.020 3.669 34.381", "N 1.574 2.743 35.815", "Hf -1.613 4.592 37.157", "N -0.020 3.671 38.430", "N -1.610 4.587 33.388", "Hf 4.754 0.911 34.381", "N 6.355 -0.003 35.815", "Hf 3.160 1.834 37.157", "N 4.755 0.916 38.430", "N -0.018 1.830 33.388", "Hf 3.161 3.669 34.382", "N 4.757 2.750 35.816", "Hf 1.570 4.591 37.159", "N 3.164 3.671 38.430", "Hf 4.757 2.752 39.734", "N -0.016 1.833 41.058", "Hf 3.167 3.672 42.374", "N 4.758 2.753 43.708", "Hf 1.579 4.590 45.006", "N 3.165 3.674 46.245", "Hf 3.164 0.003 47.798", "N 1.572 4.597 49.110", "Hf 6.348 -0.005 39.736", "N -1.608 4.589 41.058", "Hf 4.758 0.914 42.374", "N 6.349 -0.002 43.708", "Hf 3.170 1.833 45.006", "N 4.756 0.918 46.246", "Hf 1.572 2.759 47.798", "N 3.163 1.841 49.110", "Hf 1.574 2.753 39.736", "N 3.167 1.833 41.058", "Hf -0.016 3.672 42.374", "N 1.575 2.753 43.708", "Hf -1.604 4.590 45.006", "N -0.018 3.674 46.246", "Hf 6.347 0.003 47.798", "N -1.611 4.597 49.110", "Hf 3.166 -0.005 39.735", "N 1.575 4.589 41.059", "Hf 1.576 0.915 42.374", "N 3.166 -0.003 43.708", "Hf -0.013 1.833 45.007", "N 1.573 0.918 46.245", "Hf 4.755 2.759 47.798", "N -0.019 1.841 49.110"]}, "notes_on_the_results": {"warnings": ["At the interface r²SCAN puts Mg 0.89 eV lower in place of Hf, so the main values aren't those of its lowest site.", "On some of the other sites r²SCAN's Fermi level reaches a band edge, which limits their shifts.", "The clean cell has a built-in field, so its band edges are followed to the boundary, and in r²SCAN its barriers change by 0.03 eV for each Å by which that is placed differently.", "In r²SCAN a site about halfway to the interior of GaN differs from the like site there by −0.38 eV, so that reference depends on its depth or its neighbours.", "In r²SCAN the segregation energy from GaN changes by +0.80 eV at the lower density, so the main value isn't a lone dopant's."]}, "run_times": ["r²SCAN relaxation in our DFT code, 14 runs (135 atoms): 345 to 697 s each on 16 vCPUs (AMD EPYC).", "search of the dopant's sites with the learned potential PET-MAD (135 atoms): 163 s on 16 vCPUs (AMD EPYC).", "r²SCAN single point in our DFT code, 20 runs (2 to 135 atoms): 6 to 1,305 s each on 16 vCPUs (AMD EPYC).", "run in our DFT code that needed a larger machine, 2 runs (135 atoms): 851 to 1,159 s each on 16 vCPUs (AMD EPYC).", "r²SCAN relaxation in our DFT code (135 atoms): 582 s on 32 vCPUs (AMD EPYC).", "run in our DFT code that needed a larger machine (135 atoms): 1,256 s on 32 vCPUs (AMD EPYC).", "r²SCAN single point in our DFT code, 4 runs (135 to 540 atoms): 342 to 4,554 s each on 60 vCPUs (AMD EPYC, Intel Xeon).", "r²SCAN single point in our DFT code (135 atoms): 527 s on 32 vCPUs (AMD EPYC).", "HSE06 single point in our DFT code, 5 runs (135 atoms): 883 to 1,785 s each on 60 vCPUs (Intel Xeon).", "HSE06 single point in our DFT code, 5 runs (135 atoms): 480 to 885 s each on 32 vCPUs (AMD EPYC).", "HSE06 single point in our DFT code (4 atoms): 12 s on 16 vCPUs (AMD EPYC).", "HSE06 single point in our DFT code (2 atoms): 31 s on 16 vCPUs (AMD EPYC).", "r²SCAN relaxation in our DFT code, 3 runs (540 atoms): 317 to 2,205 s each on 60 vCPUs (AMD EPYC, Intel Xeon).", "r²SCAN band edges of a bulk crystal in our DFT code, 2 runs (4 atoms): 7 to 9 s each on 16 vCPUs (AMD EPYC).", "HSE06 band edges of a bulk crystal in our DFT code (4 atoms): 11 s on 16 vCPUs (AMD EPYC)."]}